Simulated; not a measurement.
{"formula": "YIrSi", "space_group": "P4/nmm", "property": "Mössbauer parameters", "of": {"nucleus": "193Ir"}, "method": {"name": "r²SCAN", "program": "dft", "known_error": "These runs use the DFT code's usual PAW data, as the ground state did."}, "notes": ["The hyperfine field rests on the calculated magnetic order, leaves out its orbital and dipolar parts, which can be as large, and isn't given as a value. It has hardly been tested at this nucleus, and may be several times off.", "Spin–orbit coupling is left out, which can move the gradients at and beside Ir. In our tests it moved some heavy elements' by next to nothing, and Bi's in Bi₂Se₃ by over half.", "The gradients are those of the magnetic state, whose order, uneven filling of the orbitals or slight distortion can give a site a gradient or an asymmetry that the structure's symmetry forbids."], "caution": "The crystal's structure or ground state is in some doubt; see the notes after the results.", "structure": {"origin_choice": 2, "cell": {"a": 4.054, "c": 6.914}, "sites": [["Y", "2c", 0.25, 0.25, 0.3288], ["Ir", "2a", 0.75, 0.25, 0], ["Si", "2c", 0.25, 0.25, 0.801]], "relaxed_in": "r²SCAN", "starting_structure": "a calculated one from the Alexandria database"}, "values": {"sites": {"Ir": {"isomer_shift_mm_per_s": 0.08, "quadrupole_splitting_mm_per_s": -0.62, "Vzz_1e21_V_per_m2": -4.05, "asymmetry": 0, "Vzz_axis": "along c", "contact_hyperfine_field_T": null}}}, "ground_state": {"method": "r²SCAN", "program": "dft", "energy_above_hull_meV_per_atom": 68, "magnetic_order": "ferromagnetic", "kind_of_order_is_decided_in_this_method": false}, "notes_on_the_results": {"notes": ["The parameters are for atoms at rest. Velocities are for the γ ray of 73 keV. The splitting has the sign of eQVzz, for the ground level's tabulated quadrupole moment Q of +751 mb (Stone, IAEA, INDC(NDS)-0833, 2021).", "At Ir the calculation gives a contact hyperfine field of −4.7 T, counted as positive along the crystal's net spin moment.", "By Löwdin's projections in the DFT code, Ir's d orbitals hold 8.05 electrons, and dxy + dx²−y² − (dxz + dyz)/2 − dz² is −0.11, with z along the axis of Vzz. These counts move charge from anions to cations, so they compare only between sites with like neighbours, and to about 0.03 electron. A positive imbalance makes Vzz more positive, but uneven p orbitals, which aren't counted, often outweigh it.", "The isomer shift is against Ir metal, from the density at the nucleus by a straight line that is fitted to the measured shifts of 7 sites. So few sites make the known error itself unsure, and five of them are complex ions, which we calculated in salts of our own choice.", "The remaining notes are on the crystal's structure and ground state.", "The crystal lies 68 meV per atom above another structure of this formula, one from the Materials Project in space group Pnma.", "The magnetic order is undecided, since a rougher run with opposed spins, which are slight within the atomic spheres, ended near or below parallel spins and wasn't followed up. DFT often gives a metal weak moments that the real one lacks, so this one's may not be real."]}, "run_times": {"this_property": ["r²SCAN single point with electric field gradients (6 atoms, 3,468 k-points, spin-polarised): 4.2 min on 4 vCPUs (Intel Xeon).", "r²SCAN single point with electric field gradients on a coarser k-mesh as a check (6 atoms, 1,620 k-points, spin-polarised): 1.7 min on 4 vCPUs (Intel Xeon).", "r²SCAN single point (6 atoms, 720 k-points, spin-polarised): 52 s on 4 vCPUs (Intel Xeon).", "Together these used 27 vCPU-minutes."]}}